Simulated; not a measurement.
{"formula": "LaPd2PtSi", "space_group": "P4mm", "property": "Bader charges", "method": {"name": "r²SCAN, with Bader's analysis of the density", "program": "our DFT code", "known_error": "In our tests on over 100 crystals, our DFT code's and VASP's mean charges of an element differed by 0.01 e in the median, and by about 0.3 e at most, in perchlorates, where our DFT code's match a calculation with all the electrons."}, "notes": ["A Bader charge is not an oxidation state: in a salt it's usually smaller, and in an alloy it also counts how the atoms share the space.", "Our own script averages the atoms' charges, and gives any maximum of the density on a bond between two like atoms of a non-metal or metalloid to those atoms.", "Electrons between the atoms, as in an electride, count as an atom's unless the density has a maximum there.", "The values leave out spin–orbit coupling."], "structure": {"cell": {"a": 4.18, "c": 5.397}, "sites": [["La", "1a", 0, 0, 0], ["Pd", "2c", 0.5, 0, 0.4922], ["Pt", "1b", 0.5, 0.5, 0.1414], ["Si", "1b", 0.5, 0.5, 0.7086]], "relaxed_in": "r²SCAN", "starting_structure": "a calculated one, made by putting other elements into a structure from the Materials Project or the Crystallography Open Database and relaxing it with the learned potential PET-OMat"}, "values": {"mean_charges_e": {"La": 1.7, "Pd": -0.63, "Pt": -1.34, "Si": 0.91}, "mean_basin_volumes_Å3": {"La": 20.2, "Pd": 19.6, "Pt": 23.4, "Si": 11.6}}, "ground_state": {"method": "r²SCAN", "program": "our DFT code", "energy_above_hull_meV_per_atom": 0, "magnetic_order": "none"}, "run_times": {"this_property": ["Our DFT code, r²SCAN single point with Bader charges (5 atoms, 864 k-points): 20 s on 4 vCPUs (AMD EPYC)."]}}